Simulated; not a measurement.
{"material": "amorphous SiO₂/largely crystalline HfO₂ with an oxide layer of 50% Ca and 50% Sm", "family": "dipole layers between amorphous silica and largely crystalline hafnia", "design": {"dopant": "Sm", "codopant": "Ca", "share": 50}, "added_cations_1e14_per_cm2": {"Ca": 3.63, "Sm": 3.63}, "method": "Learned potentials made this structure. NEP89 quenched the two films, and PET-MAD relaxed them, and then, with every mass set to 25 u, melted the middle of the stack at 5000 K, held it at 3200 K for 4.5 ps, cooled it to 1400 K in 9 ps and then to 100 K, and relaxed it. r²SCAN in our DFT code at 500 eV (PAW, Γ point, dipole correction) then relaxed it for up to 12 steps, towards 0.12 eV/Å. Atoms tagged 0 stayed where the potentials put them, and those tagged 2 moved as one body. The undoped stacks' and crystalline oxides' values were calculated beforehand in our DFT code, with the same PAW files. A threshold shift is the vacuum step of a blank, which is the same stack with a layer of HfO₂, less this stack's. The learned potential is poor for open 4f shells, so it melted Y in place of Sm, and only the DFT relaxation tells the two apart. There Sm is trivalent, with its 4f electrons held in the core, so their levels are left out of the gap.", "check_against_measurements": "This method missed its check: for six elements, differences between mean shifts were 0.32 V off, where 0.25 was allowed and predicting no change gives 0.44. That supports a large change's direction, and not its size. The other quantities are unchecked. No measured shift was compared for Ca. No measured shift was compared for Sm.", "limits": "There is no silicon channel, gate metal or fixed charge, and the layer was put at the interface by hand. The potentials have no explicit long-range electrostatics. PET-MAD's energies favour large dipoles more than r²SCAN's do, so it probably exaggerates differences between layers. The slab's free faces can set its gap. The melt's height is fixed by an assumed volume for each oxide, which the added thickness mostly repeats.", "note": "This is one small glass. Its step scatters from glass to glass by 0.6 to 1.2 V, depending on the layer, so only the mean of many is a prediction. A state's shares are as our DFT code divides it among the atoms, and another division would give other shares.", "caution": "Some of these results are doubtful; see the notes after them.", "zero_of_the_shifts": "The blank only adds HfO₂ to HfO₂, which should shift nothing, yet its vacuum step lies 0.26 ± 0.05 V from that of the stack with no layer, for an unknown cause. So the zero of these shifts is unsure by about that much, and those from the blank were mostly more negative than the measured ones.", "threshold_shift_of_all_cells_V": {"mean": -0.645, "standard_error": 0.078, "cells": 128, "mean_from_the_stack_with_no_layer": -0.38}, "r2SCAN": {"vacuum_step_hafnia_less_silica_eV": -0.802, "slab_gap_eV": 4.1, "highest_filled_state_shares": {"Si": 0.0, "O": 0.94, "Hf": 0.04, "Sm": 0.02, "Ca": 0.0}, "lowest_empty_state_shares": {"Si": 0.0, "O": 0.51, "Hf": 0.41, "Sm": 0.01, "Ca": 0.06}, "threshold_shift_V": -0.602, "largest_force_left_eV_per_angstrom": 0.424, "dopants": {"Ca": {"effective_coordination_number": 4.95, "oxygen_bond_angstrom": 2.362, "share_of_its_oxygens_on_Si": 0.21, "share_of_its_oxygens_on_Hf": 0.79}, "Sm": {"effective_coordination_number": 4.69, "oxygen_bond_angstrom": 2.303, "share_of_its_oxygens_on_Si": 0.28, "share_of_its_oxygens_on_Hf": 0.72}}, "Si_O_Si_bridges": 45, "oxygens_on_one_Si": 6, "O_O_bonds": 0}, "structure_from_the_learned_potentials": {"cell_angstrom": [10.5, 10.5, 29.0], "elements": "Si O Si O O Si Si O Si O O O O Si O Si O O O O Si O Si O O Si Si Si O O O O Si O O Si O O O Si O O O Si O Si O O O O O O O Si Si O O O O O O O Si Si Si O Si O O Si O O O Hf O O O Hf Hf O Hf O O O O O O O O O O Hf O O O Hf O O O Hf O O O O O Hf O O O Hf O Hf O Hf Hf O Hf O O O O O Hf Hf O Hf Hf O O O Hf O Hf Hf O O Hf O O O Hf O Hf Hf Sm O O Sm Ca Sm O Ca Ca O O O O Sm O O O Ca", "tags": "000011000110111111111010000111101010110101001101010011001110000000001100122111212212122122211111112122112221221221221211122211112212211221222111111111111111111111", "positions_angstrom": [[4.75, 7.036, 8.636], [2.42, 5.132, 5.89], [0.911, 1.338, 6.155], [9.968, 1.146, 5.386], [5.417, 0.984, 11.867], [7.507, 5.832, 9.237], [4.015, 5.354, 6.267], [6.361, 6.863, 8.846], [9.177, 10.267, 5.819], [10.346, 8.508, 9.76], [3.053, 1.952, 11.296], [8.077, 5.046, 7.988], [4.035, 4.096, 12.774], [4.057, 0.695, 10.966], [7.068, 4.827, 10.415], [9.006, 8.066, 10.479], [2.917, 4.51, 10.368], [9.066, 8.163, 12.152], [4.526, 0.694, 9.396], [2.272, 8.573, 9.368], [1.615, 4.656, 9.417], [4.184, 5.686, 7.876], [3.102, 8.264, 10.722], [8.884, 2.545, 8.1], [4.571, 6.675, 5.479], [6.017, 2.934, 6.242], [1.333, 4.062, 6.483], [6.276, 2.144, 11.12], [2.327, 7.528, 11.93], [7.785, 9.142, 10.408], [3.467, 9.742, 11.333], [9.097, 10.41, 7.459], [0.096, 3.952, 11.877], [2.568, 8.235, 5.499], [5.169, 3.204, 10.592], [8.727, 3.839, 7.127], [0.632, 0.012, 12.094], [6.966, 1.462, 9.814], [7.56, 3.459, 6.038], [7.843, 9.392, 12.047], [10.188, 4.301, 6.49], [7.247, 2.957, 12.177], [1.618, 2.688, 5.649], [0.97, 7.788, 8.851], [1.185, 6.199, 9.105], [9.957, 0.902, 11.546], [4.386, 8.223, 7.575], [9.192, 4.81, 12.073], [6.209, 0.022, 7.494], [9.791, 0.907, 9.938], [0.701, 8.116, 7.317], [10.209, 9.089, 5.298], [0.42, 3.973, 10.284], [3.734, 3.476, 11.322], [6.171, 10.5, 5.864], [0.667, 1.459, 7.754], [8.736, 6.62, 9.901], [7.061, 5.421, 13.114], [4.303, 7.338, 10.157], [5.818, 1.536, 5.403], [7.659, 10.104, 5.289], [1.819, 3.884, 8.005], [4.148, 8.184, 5.953], [5.887, 1.155, 8.604], [1.2, 8.951, 6.012], [4.926, 4.071, 5.85], [9.696, 1.158, 8.345], [5.078, 9.391, 5.363], [6.528, 9.03, 12.81], [7.6, 4.566, 11.895], [1.77, 10.483, 6.024], [5.759, 2.565, 7.813], [9.815, 7.691, 19.514], [4.245, 2.494, 23.287], [0.245, 9.498, 21.699], [8.956, 4.432, 15.356], [9.022, 0.899, 15.945], [3.875, 10.135, 15.863], [6.911, 7.744, 22.184], [7.014, 7.906, 20.058], [4.247, 5.993, 23.286], [3.102, 0.745, 23.709], [1.68, 0.87, 20.104], [5.544, 7.743, 23.657], [0.71, 6.253, 17.729], [0.247, 5.996, 21.698], [5.495, 9.497, 21.7], [9.596, 0.48, 19.267], [0.292, 4.244, 23.653], [8.021, 2.494, 21.895], [8.023, 5.994, 21.893], [1.215, 7.66, 16.458], [8.445, 5.375, 18.425], [7.008, 0.88, 20.135], [1.508, 4.574, 20.124], [5.732, 2.414, 19.42], [4.927, 8.407, 16.517], [1.928, 2.427, 17.485], [8.351, 4.244, 23.706], [10.297, 5.66, 19.311], [5.492, 2.495, 21.7], [3.103, 7.745, 23.708], [10.168, 3.361, 19.002], [5.67, 3.895, 17.996], [0.242, 2.493, 21.696], [9.496, 2.493, 23.283], [3.1, 4.245, 23.711], [1.938, 9.55, 16.711], [5.542, 4.243, 23.656], [9.499, 9.493, 23.287], [3.776, 2.823, 19.25], [9.496, 5.993, 23.284], [0.295, 0.745, 23.656], [3.887, 2.773, 17.062], [1.66, 4.244, 22.183], [2.773, 9.495, 21.896], [7.192, 0.707, 16.715], [5.495, 5.994, 21.699], [5.212, 1.066, 17.802], [4.734, 6.789, 18.537], [6.012, 10.3, 15.352], [8.353, 0.746, 23.711], [4.247, 9.495, 23.285], [6.91, 0.744, 22.185], [7.542, 9.635, 17.983], [4.566, 6.338, 16.613], [7.687, 4.146, 16.908], [3.664, 1.545, 15.549], [2.77, 2.495, 21.898], [2.774, 5.993, 21.896], [1.772, 2.678, 19.461], [5.543, 0.746, 23.658], [1.659, 0.744, 22.181], [8.621, 9.211, 19.657], [3.947, 4.414, 15.919], [8.022, 9.495, 21.903], [1.662, 7.744, 22.182], [2.721, 6.742, 15.845], [8.353, 7.742, 23.71], [0.294, 7.746, 23.655], [6.909, 4.244, 22.182], [7.058, 3.858, 20.168], [6.095, 8.302, 14.638], [8.814, 2.202, 19.798], [5.575, 4.328, 14.396], [1.048, 4.606, 12.936], [6.452, 5.564, 16.269], [6.43, 5.848, 19.396], [2.766, 5.846, 13.634], [1.546, 9.05, 13.256], [10.095, 2.407, 12.204], [5.414, 9.042, 18.866], [0.378, 0.746, 17.271], [3.412, 9.374, 14.194], [0.413, 7.611, 14.636], [7.715, 2.317, 18.092], [6.793, 2.736, 15.551], [9.079, 6.258, 14.141], [7.866, 7.728, 14.998], [8.539, 0.363, 12.29], [4.956, 6.611, 14.447], [8.694, 2.323, 14.276]]}, "structure_after_r2SCAN": {"cell_angstrom": [10.5, 10.5, 29.0], "elements": "Si O Si O O Si Si O Si O O O O Si O Si O O O O Si O Si O O Si Si Si O O O O Si O O Si O O O Si O O O Si O Si O O O O O O O Si Si O O O O O O O Si Si Si O Si O O Si O O O Hf O O O Hf Hf O Hf O O O O O O O O O O Hf O O O Hf O O O Hf O O O O O Hf O O O Hf O Hf O Hf Hf O Hf O O O O O Hf Hf O Hf Hf O O O Hf O Hf Hf O O Hf O O O Hf O Hf Hf Sm O O Sm Ca Sm O Ca Ca O O O O Sm O O O Ca", "tags": "000011000110111111111010000111101010110101001101010011001110000000001100122111212212122122211111112122112221221221221211122211112212211221222111111111111111111111", "positions_angstrom": [[4.75, 7.036, 8.636], [2.42, 5.132, 5.89], [0.911, 1.338, 6.155], [9.968, 1.146, 5.386], [5.27, 1.08, 11.845], [7.501, 5.824, 9.244], [4.015, 5.354, 6.267], [6.361, 6.863, 8.846], [9.177, 10.267, 5.819], [10.383, 8.481, 9.823], [2.939, 1.954, 11.118], [8.077, 5.046, 7.988], [3.912, 4.02, 12.674], [3.976, 0.708, 10.889], [7.022, 4.886, 10.454], [8.975, 8.059, 10.417], [2.818, 4.551, 10.345], [8.797, 8.155, 12.086], [4.51, 0.674, 9.344], [2.28, 8.578, 9.324], [1.523, 4.664, 9.395], [4.184, 5.686, 7.876], [3.063, 8.274, 10.706], [8.884, 2.545, 8.1], [4.571, 6.675, 5.479], [6.017, 2.934, 6.242], [1.333, 4.062, 6.483], [6.189, 2.188, 11.098], [2.263, 7.581, 11.918], [7.81, 9.17, 10.176], [3.425, 9.754, 11.29], [9.097, 10.41, 7.459], [-0.042, 3.958, 11.833], [2.568, 8.235, 5.499], [5.094, 3.234, 10.494], [8.727, 3.839, 7.127], [0.509, 0.007, 12.155], [6.925, 1.468, 9.835], [7.56, 3.459, 6.038], [7.678, 9.445, 11.804], [10.188, 4.301, 6.49], [7.126, 2.972, 12.173], [1.618, 2.688, 5.649], [0.97, 7.788, 8.851], [1.153, 6.202, 9.056], [9.859, 0.89, 11.543], [4.386, 8.223, 7.575], [9.066, 4.793, 12.163], [6.209, 0.022, 7.494], [9.798, 0.898, 9.925], [0.701, 8.116, 7.317], [10.209, 9.089, 5.298], [0.281, 4.035, 10.236], [3.642, 3.454, 11.205], [6.171, 10.5, 5.864], [0.667, 1.459, 7.754], [8.766, 6.604, 9.842], [6.83, 5.358, 13.186], [4.27, 7.334, 10.152], [5.818, 1.536, 5.403], [7.659, 10.104, 5.289], [1.819, 3.884, 8.005], [4.148, 8.184, 5.953], [5.887, 1.155, 8.604], [1.2, 8.951, 6.012], [4.926, 4.071, 5.85], [9.696, 1.158, 8.345], [5.078, 9.391, 5.363], [6.257, 9.161, 12.388], [7.47, 4.582, 11.962], [1.77, 10.483, 6.024], [5.759, 2.565, 7.813], [9.432, 7.915, 19.35], [3.565, 2.629, 23.084], [-0.435, 9.633, 21.496], [8.84, 4.756, 15.544], [9.013, 0.999, 15.917], [3.759, 10.704, 15.875], [6.231, 7.879, 21.981], [6.464, 8.052, 19.865], [3.568, 6.128, 23.083], [2.422, 0.88, 23.506], [1.113, 1.025, 19.824], [4.864, 7.878, 23.454], [0.463, 6.491, 17.632], [-0.433, 6.131, 21.496], [4.816, 9.632, 21.498], [9.036, 0.604, 19.323], [-0.388, 4.379, 23.451], [7.341, 2.629, 21.692], [7.344, 6.13, 21.691], [1.015, 7.928, 16.39], [8.05, 5.516, 18.408], [6.396, 0.976, 19.946], [0.894, 4.707, 19.938], [5.178, 2.448, 19.114], [4.595, 8.829, 16.303], [1.484, 2.543, 17.25], [7.672, 4.38, 23.504], [9.872, 5.936, 19.141], [4.813, 2.63, 21.497], [2.423, 7.88, 23.505], [9.714, 3.263, 18.704], [5.203, 3.8, 17.52], [-0.438, 2.628, 21.493], [8.817, 2.628, 23.08], [2.421, 4.38, 23.508], [1.763, 9.853, 16.493], [4.863, 4.378, 23.453], [8.82, 9.628, 23.084], [3.292, 3.185, 19.024], [8.816, 6.128, 23.081], [-0.385, 0.88, 23.453], [3.29, 3.361, 16.858], [0.98, 4.38, 21.98], [2.093, 9.63, 21.694], [7.166, 0.871, 16.5], [4.816, 6.129, 21.496], [4.555, 0.953, 17.757], [4.178, 6.987, 18.116], [5.803, 10.746, 15.211], [7.674, 0.881, 23.508], [3.567, 9.63, 23.082], [6.23, 0.88, 21.982], [7.225, 9.791, 17.828], [4.311, 6.786, 16.129], [7.431, 4.297, 16.844], [3.852, 2.21, 15.381], [2.09, 2.63, 21.695], [2.094, 6.128, 21.694], [1.301, 2.852, 19.247], [4.863, 0.881, 23.455], [0.98, 0.879, 21.979], [8.108, 9.343, 19.567], [3.451, 4.911, 15.629], [7.342, 9.63, 21.7], [0.982, 7.879, 21.98], [2.406, 7.252, 15.306], [7.673, 7.877, 23.507], [-0.386, 7.881, 23.452], [6.229, 4.379, 21.98], [6.394, 3.96, 19.927], [5.579, 8.876, 14.244], [8.308, 2.355, 19.687], [5.31, 4.028, 14.42], [0.993, 4.484, 12.876], [6.158, 5.694, 16.148], [5.816, 6.009, 19.148], [2.666, 5.806, 13.403], [1.565, 9.133, 13.432], [9.965, 2.412, 12.153], [4.976, 9.306, 18.614], [0.116, 0.71, 17.516], [3.511, 9.919, 14.078], [-0.1, 8.022, 14.81], [7.228, 2.395, 17.958], [6.972, 2.811, 15.397], [8.521, 6.699, 14.308], [7.3, 8.311, 14.918], [8.398, 0.364, 12.143], [4.745, 7.044, 14.144], [9.059, 2.74, 14.454]]}, "notes_on_the_results": {"known_limit": "Where our DFT code holds a lanthanide's 4f shell in the core, it uses pslibrary's PAW files with an added f projector. That projector was set by agreement with VASP, so a repeat in VASP isn't wholly independent. "}, "run_times": ["melt and quench of 2 cells with the learned potential PET-MAD, 64 runs (162 atoms): 2,143 to 5,808 s each on 4 vCPUs (AMD EPYC, Intel Xeon).", "r²SCAN relaxation in our DFT code, 128 runs (162 atoms): 126 to 911 s each on 16 vCPUs (AMD EPYC, Intel Xeon).", "HSE06 single point in our DFT code, 4 runs (162 atoms): 661 to 1,191 s each on 16 vCPUs (AMD EPYC, Intel Xeon)."]}